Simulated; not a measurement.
{"formula": "Rh2FeSb", "space_group": "I4/mmm", "property": "electric field gradients and quadrupole couplings", "method": {"name": "r²SCAN", "program": "dft", "known_error": "In our tests on 74 crystals, none a known magnet or with a U, 83 quadrupole couplings lay typically 10% from the measured ones, but small ones can be far off, and in four salts with nearly degenerate d orbitals Fe's Mössbauer splittings were mostly 1.6 to 3 times too large."}, "notes": ["The gradients are for atoms at rest. Vzz is the tensor's principal value of largest size. A coupling is the size of eQVzz/h, for the isotope's tabulated quadrupole moment Q (Stone, IAEA, INDC(NDS)-0833, 2021).", "Spin–orbit coupling is left out, which can move the gradients at and beside Sb. In our tests it moved some heavy elements' by next to nothing, and Bi's in Bi₂Se₃ by over half.", "The gradients are those of the magnetic state, whose order, uneven filling of the orbitals or slight distortion can give a site a gradient or an asymmetry that the structure's symmetry forbids. Where it makes a site's atoms differ, the largest is given. An NQR line leaves out the hyperfine field of that order, which would split it.", "The remaining notes are on the crystal's structure and ground state.", "r²SCAN puts the magnetic metals Cr, Fe and Co too low in energy beside many of their compounds, so one that has been made can seem unstable, most of all where that element is among its competing phases.", "r²SCAN can give a metal moments that are too large, or that the real one lacks, and can choose the wrong order."], "caution": "Some of these results are doubtful; see the notes after them.", "structure": {"cell": {"a": 4.029, "c": 7.327}, "sites": [["Rh", "4d", 0, 0.5, 0.25], ["Fe", "2a", 0, 0, 0], ["Sb", "2b", 0, 0, 0.5]], "relaxed_in": "r²SCAN", "starting_structure": "a calculated one from the Materials Cloud three-dimensional crystals database, as copied in the data set Massive Atomic Diversity"}, "values": {"sites": {"Rh": {"Vzz_1e21_V_per_m2": 3.28, "asymmetry": 0.0}, "Fe": {"Vzz_1e21_V_per_m2": 4.33, "asymmetry": 0.0}, "Sb": {"Vzz_1e21_V_per_m2": -2.82, "asymmetry": 0.0, "Vzz_axis": "along c", "isotope": "121Sb", "quadrupole_coupling_size_MHz": 37.0, "highest_NQR_line_MHz": 11.1}}}, "ground_state": {"method": "r²SCAN", "program": "dft", "energy_above_hull_meV_per_atom": 115, "magnetic_order": "ferromagnetic"}, "notes_on_the_results": {"notes": ["By Löwdin's projections, Sb's p orbital along the axis of Vzz holds 1.16 electrons, and the two across it 1.16 each on average. These counts move charge from anions to cations, so they compare only between sites with like neighbours, and to about 0.03 electron. In our tests an imbalance of under 0.2 electron followed the gradient poorly.", "At Rh and Fe, a coarser mesh of k-points may change the gradient by up to a quarter, or by 0.04 × 10²¹ V/m² where it is small."]}, "run_times": {"this_property": ["r²SCAN single point with electric field gradients, 2 runs (4 atoms, spin-polarised): 33 s (6,400 k-points) and 84 s (18,000 k-points) on 16 vCPUs (AMD EPYC).", "r²SCAN single point (4 atoms, 3,456 k-points, spin-polarised): 85 s on 4 vCPUs (AMD EPYC).", "Together these used 37 vCPU-minutes."]}}